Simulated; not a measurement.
{"formula": "Sr3WN4", "space_group": "Pmn2_1", "property": "point defect", "of": {"defect": "W vacancy"}, "method": {"name": "r²SCAN supercell at one k-point, searched from several starting structures in PBEsol, relaxed in VASP, given its energies by single points in our DFT code, corrected for its size, and set against HSE06's band edges", "program": "VASP 6.6.1 for the supercells' structures, with our DFT code for their energies, our DFT code for the band edges and the permittivity, and pydefect 0.10.1 for the correction", "known_error": "This sort of defect wasn't checked systematically, but donors' levels deeper than 0.1 eV were 0.4 eV from measured ones on average, and anion vacancies' 0.6 eV; formation energies were 0.5 eV off for Schottky and Frenkel pairs, nearly all in halides, and a like calculation of neutral oxygen vacancies was 0.8 eV off. All those tests but the oxygen vacancies' had VASP's energies for the supercells, and not our DFT code's. The cells weren't relaxed again in our DFT code, which would usually change the energies only slightly. A capture's relaxation and emission peak are more sensitive to that."}, "notes": ["Charges from +4 to −6 were calculated, in a supercell of 64 atoms whose images lie 11.4 Å apart. There, at one mean-value k-point, away from Γ, VASP relaxed 82 defect structures with PBEsol, and then, with r²SCAN, the best at each charge that the defect held. A relaxation stops, often at its first step in the second functional, once it is predicted to gain under 4 meV more in the first or 8 meV in the second, and that gain is counted. One that runs out of steps may have up to 50 meV left. The size correction (after Kumagai and Oba) uses a static permittivity of 8.9 to 11.7 by axis.", "N₂ is taken as no richer than at 1000 K and 1 bar, and all else is at 0 K.", "The remaining notes are on the crystal's structure and ground state.", "The gap in r²SCAN is typically 20 to 30% too narrow, by our tests."], "caution": "Some of these results are doubtful; see the notes after them.", "values": {"host_band_gap_eV": 3.13, "stable_charges": null, "transition_levels": [{"charges": "+3/+2", "above_valence_band_eV": 0.71, "below_conduction_band_eV": 2.42}, {"charges": "+2/+1", "above_valence_band_eV": 1.21, "below_conduction_band_eV": 1.92}, {"charges": "+1/0", "above_valence_band_eV": 1.73, "below_conduction_band_eV": 1.4}, {"charges": "0/-1", "above_valence_band_eV": 2.38, "below_conduction_band_eV": 0.75}, {"charges": "-1/-2", "above_valence_band_eV": null, "below_conduction_band_eV": null}, {"charges": "-2/-3", "above_valence_band_eV": null, "below_conduction_band_eV": null}], "formation_energy_with_fermi_level_at_valence_band_top_eV": {"+4": 1.12, "+3": 0.99, "+2": 1.71, "+1": 2.92, "0": 4.65, "-1": 7.03, "-2": null, "-3": 12.43}, "formation_energy_with_fermi_level_in_mid_gap_eV": 4.48, "growth_for_these_energies": {"favours_the_defect": "most", "chemical_potentials_from_elements_at_0_K_eV": {"W": -3.43}, "in_equilibrium_with": ["N₂ gas at 1000 K and 1 bar", "solid Sr₂N from the Materials Project"]}, "opposite_growth": {"chemical_potentials_from_elements_at_0_K_eV": {"W": -1.53}, "in_equilibrium_with": ["solid Sr₅W₂N₇ (structure by analogy)", "solid Sr₂N from the Materials Project"], "adds_to_formation_energy_eV": 1.9}, "unpaired_electrons": {"+3": 1, "+2": 0, "+1": 1, "0": 0, "-1": 1, "-2": 0, "-3": 1}, "capture_of_a_carrier": {"charge_before": 0, "captures": "hole", "zero_phonon_line_eV": 1.73, "relaxation_energy_eV": 0.88, "mean_phonon_energy_meV": null, "huang_rhys_factor": null, "classical_barrier_to_nonradiative_capture_eV": null, "emission_peak_if_radiative_eV": 0.86, "emission_width_at_300_K_eV": 0.53}}, "structure": {"cell": {"a": 7.922, "b": 6.885, "c": 5.69}, "sites": [["Sr", "2a", 0, 0.1437, 0], ["Sr", "4b", 0.2433, 0.3255, 0.4989], ["W", "2a", 0, 0.821, 0.4662], ["N", "2a", 0, 0.0878, 0.5459], ["N", "2a", 0, 0.8161, 0.142], ["N", "4b", 0.2023, 0.692, 0.5525]], "relaxed_in": "r²SCAN", "starting_structure": "a calculated one from the Open Quantum Materials Database"}, "ground_state": {"method": "r²SCAN", "program": "our DFT code", "energy_above_hull_meV_per_atom": 49, "magnetic_order": "none"}, "notes_on_the_results": {"notes": ["Aligned by the mean electrostatic potential, HSE06's valence-band top lies 0.49 eV below r²SCAN's, and its conduction-band bottom 0.16 eV above r²SCAN's, whose gap is 2.48 eV with the supercell's settings. These values leave out spin–orbit coupling, which hardly changes the ground state's gap. Unless it is said below, a deep level stays put while those edges move, so its depth changes by that edge's shift.", "The formation energies and levels are from single points in our DFT code with r²SCAN, at the same k-point, on the structures that VASP relaxed: the perfect cell's and the defect's at charges of +4, +3, +2, +1, 0, −1, −2, −3, −4, −5 and −6. The elements' energies are our DFT code's too, as the chemical potentials are. The structures, the spins, the orbitals that decide which states count and the relaxation that follows a capture are VASP's. So are r²SCAN's own gap and band edges above.", "At a charge of −3, with one unpaired electron and 76% of the atoms' spin on two N, one Sr atom nearby moves 2.3 Å towards the site, and then has 4 N at 2.45 to 2.81 Å, and two N have formed a bond of 1.28 Å. At a charge of −1, with one unpaired electron and 54% of the atoms' spin on one N and two Sr, one N atom nearby moves 2.1 Å, and then has 1 N at 1.33 Å, while one other N atom moves 1.9 Å, and 3 atoms have between them formed 2 N–N bonds of 1.34 Å. At a charge of 0, one N atom nearby moves 1.6 Å, and then has 2 N at 1.33 Å, while one other N atom moves 1.1 Å away from the site. At a charge of +1, with one unpaired electron and 57% of the atoms' spin on three Sr, one N atom nearby moves 2.3 Å, into the empty site, and then has 2 N at 1.37 Å, while one other N atom moves 1.5 Å, and 4 atoms have between them formed 3 N–N bonds of 1.37 Å. At a charge of +2, one N atom nearby moves 2.2 Å, into the empty site, and then has 2 N at 1.34 to 1.43 Å, while one other N atom moves 1.7 Å, and 4 atoms have between them formed 3 N–N bonds of 1.34 to 1.43 Å.", "At a charge of 0 the defect can capture a hole from the valence-band top, which frees 1.73 eV. The atoms then rearrange, by 15.5 amu^½ Å in mass-weighted distance, and give 0.88 eV to phonons, so the emission peaks at 0.86 eV. Of that relaxation, 0.16 eV is the correction for the cell's size, mostly for the ions' polarisation beyond it. The motion and its forces are only those within the cell. An atom moves by 1.5 Å or more, so that distance is too long if a like site lies nearer. By the forces that set off that motion, the phonons' mean energy is 31 meV, and so the Huang–Rhys factor is 28. That makes the band 0.39 eV wide at half its height in the cold, and 0.53 eV at 300 K. The two states' parabolas cross 0.21 eV up, which is the classical barrier to capture without light. Any error in HSE06's gap passes into these energies. One pair of parabolas doesn't describe so long a move, so the phonons' energy, the Huang–Rhys factor and the barrier can't be trusted. In our tests in GaN, this method's emission peaks were 0.15 to 0.9 eV too low.", "At a charge of −2 at least one starting structure didn't settle, or rearranged the whole cell, and is left out. At a charge of −4 or above, the vacancy's holes can bond the anions around it in many ways. So further starting structures brought those anions together, or moved one towards the empty site. The most promising new structures, if any, were also relaxed in r²SCAN, and count where it finds them clearly lower. A still lower one isn't ruled out.", "The closed shell at a charge of −2 came out unstable beside a stable open one, from whose structure it wasn't started. So a lower form or spin of it may have been missed, and its energy and levels aren't settled.", "These numbers aren't settled, and are only for information. The charges that came out stable are +3, +2, +1, 0, −1 and −3. With the Fermi level at the valence-band top, the formation energy came out at 9.93 eV at a charge of −2. Counted from the valence-band top, the runs put the level (−1/−3) at 2.70 eV.", "The size correction reaches 2.8 eV, so the energy at a charge of +4 and −3 is less sure. Its structure at a charge of +3 and −2 isn't described here, and may differ by bonds that are broken or made. Only the nearest neighbours are listed, so longer bonds may be left out. HSE06 often makes so wide a gap too narrow, by a few tenths of an eV or, in the widest, by over 2 eV, so levels may lie further from one edge or both than is given, and one just inside the true gap may be missed. The edges' error also passes into the formation energies of charged states, and of those with a shallow or localised carrier.", "Separate calculations, on this crystal or similar ones, suggest that, at a charge of −5 or −6, the vacancy may have a lower structure than this search found, in which an atom of another element has left its own site for the empty one. So the values that this is estimated to change most aren't given, and others may be off by some tenths of an eV. The other values and notes are for the structures that were found, which may persist behind a barrier that wasn't calculated.", "The remaining notes are on the crystal's structure and ground state.", "The crystal lies 49 meV per atom above another structure of this formula, one built by analogy with a form of Sr₃MoN₄, in space group C2/c."]}, "run_times": {"this_property": ["Our DFT code, r²SCAN single point (16 atoms, 36 k-points): 10 s on 4 vCPUs (AMD EPYC).", "Our DFT code, HSE06 single point with band energies (16 atoms, 36 k-points, bands at 1 k-point): 65 s on 16 vCPUs (AMD EPYC).", "Our DFT code, r²SCAN single point with band energies (16 atoms, 90 k-points, bands at 4 k-points): 20 s on 4 vCPUs (AMD EPYC).", "Our DFT code, r²SCAN DFPT Γ-point phonons, permittivity and Born charges with their ground state (16 atoms, 48 k-points, further k-points of its own for the field's response): 57 s on 16 vCPUs (AMD EPYC).", "pydefect, finite-size charge corrections, 99 runs: 2 to 3 s each on 4 vCPUs, summing to 3.8 min.", "Our DFT code, r²SCAN single point, 12 runs (1 k-point): from 25 s (64 atoms) to 1.8 min (63 atoms, spin-polarised, charged cell) on 4 vCPUs (Intel Xeon), summing to 14 min.", "Its runs, timed or not, include those on the perfect crystal, and any on an element, but not those behind its hull of competing phases."]}}